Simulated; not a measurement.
{"formula": "BaSr2NbO5", "space_group": "Immm", "property": "magnetic ground state among collinear orders", "method": {"name": "r²SCAN", "program": "dft", "known_error": "On oxides and halides that come out as metals without a U in our tests, it told rightly whether a magnet has a net moment or is an antiferromagnet in 25 of 44, and gave moments to 32 of 38 that have no magnetic order. Its competing phases and elements may have used any of our builds. Put on one zero, their energies agreed within 0.13 meV per atom in nine of ten, but about one magnetic run in fifty ended in another state."}, "notes": ["The moments are spins alone, and a site's is that within a sphere whose radius is about 0.4 of its atom's shortest bond. That holds only a third to three quarters of a 4d or 5d ion's spin.", "Without a U, r²SCAN can turn an insulating oxide or halide with moments into a metal.", "r²SCAN can give a metal moments that are too large, or that the real one lacks, and can choose the wrong order."], "caution": "Some of these results are doubtful; see the notes after them.", "values": {"magnetic_order": "antiferromagnetic", "kind_of_order_is_decided_in_this_method": false, "net_moment_μB_per_formula_unit": 0.0, "site_moments_μB": {"Nb": [0.35, -0.35]}, "list_of_orders": [{"order": "the ground state's order (spins opposed in none of the Nb–Nb pairs at 4.00 Å, none at 6.04 Å and all at 6.96 Å)", "energy_meV_per_magnetic_atom": -4.3}, {"order": "spins opposed in none of the Nb–Nb pairs at 4.00 Å, half at 6.04 Å and 3/4 at 6.96 Å", "energy_meV_per_magnetic_atom": -3.6}, {"order": "spins opposed in none of the Nb–Nb pairs at 4.00 Å, all at 6.04 Å and half at 6.96 Å", "energy_meV_per_magnetic_atom": -2.6}, {"order": "parallel spins", "energy_meV_per_magnetic_atom": 0}]}, "structure": {"cell": {"a": 3.997, "b": 6.041, "c": 11.879}, "sites": [["Ba", "2a", 0, 0, 0], ["Sr", "4j", 0.5, 0, 0.2844], ["Nb", "2c", 0.5, 0.5, 0], ["O", "2d", 0.5, 0, 0.5], ["O", "8l", 0, 0.2348, 0.3732]], "relaxed_in": "r²SCAN", "starting_structure": "a calculated one from the Alexandria database"}, "ground_state": {"method": "r²SCAN", "program": "dft", "energy_above_hull_meV_per_atom": 63}, "notes_on_the_results": {"notes": ["By their coarse meshes of k-points, the list's energies can be several meV off.", "The magnetic order is undecided, since the lowest states are too close to rank with confidence. One of them has a net moment of 1.0 μB per formula unit, and the values are for another. Spins are parallel out to 6.04 Å, and opposed in all of the Nb–Nb pairs at 6.96 Å and in none at 7.24 Å. The spins form alternating (001) layers, 5.9 Å apart. The pairs that O bridges at over 140° are Nb–O–Nb at 4.00 Å (180°), all parallel.", "This is the lowest state found from eight collinear starts. The list's distances and energies, per Nb, are from rougher runs with fewer k-points, on the structure relaxed from parallel spins. With the full k-points, and relaxed only where that promised a gain, this state lies 2.3 meV per Nb below parallel spins. Relaxing this order promised next to no gain, so its structure is the one to which the parallel start relaxed. The list leaves out further states, from +44 up."]}}